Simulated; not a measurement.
{"formula": "C5H12N2O3", "space_group": "P2/c", "property": "electric field gradients and quadrupole couplings", "method": {"name": "r²SCAN+rVV10", "program": "dft", "known_error": "In our tests on 74 crystals, 83 quadrupole couplings of various elements lay typically 10% from the measured ones, and within 25% four times in five, though small ones can be far off."}, "notes": ["The gradients are for atoms at rest. Vzz is the tensor's principal value of largest size. A coupling is the size of eQVzz/h, for the isotope's tabulated quadrupole moment Q (Stone, IAEA, INDC(NDS)-0833, 2021). A site's number counts its element's sites in the structure's order.", "Our tests had no ²H, and no ¹⁴N in a molecule. Where water or a CH₃, NH₃ or NH₄ group turns, a measured coupling is an average, and can be far smaller.", "The remaining notes are on the crystal's structure and ground state.", "In a crystal of molecules, the gap in r²SCAN+rVV10 was typically 35 to 45% narrower than by G₀W₀ in our tests."], "caution": "Some of these results are doubtful; see the notes after them.", "values": {"sites": {"C1": {"Vzz_1e21_V_per_m2": 2.92, "asymmetry": 0.14}, "C2": {"Vzz_1e21_V_per_m2": 3.87, "asymmetry": 0.18}, "C3": {"Vzz_1e21_V_per_m2": 3.97, "asymmetry": 0.23}, "H1": {"Vzz_1e21_V_per_m2": 3.26, "asymmetry": 0.18, "isotope": "2H", "quadrupole_coupling_size_MHz": 0.225, "highest_NQR_line_MHz": 0.179}, "H2": {"Vzz_1e21_V_per_m2": 2.7, "asymmetry": 0.06, "isotope": "2H", "quadrupole_coupling_size_MHz": 0.186, "highest_NQR_line_MHz": 0.143}, "H3": {"Vzz_1e21_V_per_m2": 3.44, "asymmetry": 0.17, "isotope": "2H", "quadrupole_coupling_size_MHz": 0.238, "highest_NQR_line_MHz": 0.188}, "H4": {"Vzz_1e21_V_per_m2": 2.6, "asymmetry": 0.07, "isotope": "2H", "quadrupole_coupling_size_MHz": 0.18, "highest_NQR_line_MHz": 0.138}, "H5": {"Vzz_1e21_V_per_m2": 2.7, "asymmetry": 0.06, "isotope": "2H", "quadrupole_coupling_size_MHz": 0.187, "highest_NQR_line_MHz": 0.143}, "H6": {"Vzz_1e21_V_per_m2": 2.58, "asymmetry": 0.08, "isotope": "2H", "quadrupole_coupling_size_MHz": 0.178, "highest_NQR_line_MHz": 0.137}, "O1": {"Vzz_1e21_V_per_m2": -12.0, "asymmetry": 0.99, "isotope": "17O", "quadrupole_coupling_size_MHz": 7.41, "highest_NQR_line_MHz": 1.96}, "O2": {"Vzz_1e21_V_per_m2": -18.6, "asymmetry": 0.84, "isotope": "17O", "quadrupole_coupling_size_MHz": 11.5, "highest_NQR_line_MHz": 3.13}, "N": {"Vzz_1e21_V_per_m2": -7.92, "asymmetry": 0.32, "Vzz_axis": "at 87° to the line to its nearest atom, an H", "isotope": "14N", "quadrupole_coupling_size_MHz": 3.91, "highest_NQR_line_MHz": 3.25}}}, "structure": {"cell": {"a": 6.727, "b": 4.474, "c": 11.807, "beta": 96.16}, "sites": [["C", "2e", 0, 0.1329, 0.25], ["C", "4g", 0.2916, 0.4948, 0.9762], ["C", "4g", 0.4315, 0.44, 0.8865], ["H", "4g", 0.1281, 0.2501, 0.6947], ["H", "4g", 0.1552, 0.3634, 0.9585], ["H", "4g", 0.2308, 0.0956, 0.1547], ["H", "4g", 0.2516, 0.2669, 0.4782], ["H", "4g", 0.3659, 0.4758, 0.3044], ["H", "4g", 0.461, 0.1992, 0.8797], ["O", "2e", 0, 0.4123, 0.25], ["O", "4g", 0.3834, 0.4058, 0.0858], ["N", "4g", 0.1273, 0.0233, 0.6916]], "relaxed_in": "r²SCAN+rVV10", "starting_structure": "a measured one from the Crystallography Open Database"}, "ground_state": {"method": "r²SCAN+rVV10", "program": "dft", "energy_above_hull_meV_per_atom": 152, "magnetic_order": "none"}, "notes_on_the_results": {"notes": ["By Löwdin's projections, N's p orbital along the axis of Vzz holds 1.71 electrons, and the two across it 1.29 each on average. These counts move charge from anions to cations, so they compare only between sites with like neighbours, and to about 0.03 electron. In our tests such counts followed large changes of a gradient, but not always those of about 10%.", "Where the asymmetry is near 1, Vzz's sign and axis say little.", "The remaining notes are on the crystal's structure and ground state.", "Its volume ends 6% smaller than in the measured structure from which it began. The calculation leaves out thermal and zero-point expansion."]}, "run_times": {"this_property": ["r²SCAN+rVV10 single point with electric field gradients (44 atoms, 126 k-points): 10 s on 16 vCPUs (AMD EPYC).", "r²SCAN+rVV10 single point (44 atoms, 126 k-points): 17 s on 16 vCPUs (AMD EPYC).", "Together these used 7.2 vCPU-minutes."]}}